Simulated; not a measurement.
{"film": "amorphous In–Zn oxide (In:Zn = 5:1)", "defect": "an oxygen vacancy", "method": "Plane-wave PAW DFT in VASP 6.6.1, with the potentials In_d, Ga_d_GW, Zn, O and H, at 450 eV, in a periodic amorphous cell of about 72 metal atoms, made self-consistent at the one k-point (¼, ¼, ¼). Each run begins with a rough one in PBEsol, which in a charged cell gives a BRMIX warning, as it starts from neutral atoms. Every run is a single point at a structure that r²SCAN relaxed in our DFT code, in a cell that a learned potential had quenched. A defect's structure is a minimum from a search about one site. It needn't be the lowest there, nor its charge the stable one. The cell has one defect for about 100 O, and a uniform background cancels any charge. Its O are matched to the perfect film's by the least movement, which also names any vacant site, and a distance from the defect is from the nearest of that site and its H. r²SCAN and LAK are meta-GGAs, and HSE06 is a screened hybrid. A quadrupole coupling, as NMR sees it, is C_Q = eQV_zz/h, where V_zz is the largest principal value in size of the electric field gradient at the nucleus, with the atoms at rest and no spin. η is that tensor's asymmetry, from 0 to 1, and near 1 the sign of C_Q means little. Q is 2.85783 for ²H, −25.58 for ¹⁷O, 772 for ¹¹⁵In, 107 for ⁷¹Ga and 122 for ⁶⁷Zn, in mb (Pyykkö, Mol. Phys. 116, 1328, 2018), the last good to 8%. The cores are frozen, so their polarisation is left out. The atoms described are any H, any hydroxyl's O, the nearest metal to any H on metal and, where electrons are trapped, the nearby metal or pair of metals whose spheres gain most s electrons in r²SCAN. Beside an H, those must also match the metals that hold the electrons in our DFT code. If that leaves no O or no metal, the most changed one is added, which is that within 4 Å whose 1s level the defect moves most, up or down. In, Ga and Zn count as bonded to O within 2.65, 2.35 and 2.5 Å, and to H within 2.45, 2.2 and 2.25, and H to O within 1.3.", "film's_making": "The film is modelled by 7 cubic, periodic and stoichiometric cells of 174 atoms, with no surface and no hydrogen of their own. A learned potential cooled each from a melt, at 30 K/ps from 1,900 to 700 K, at no pressure. Most compositions were cooled more slowly, but those like this one then tend to crystallise. 1 more of this film's cells was dropped for beginning to crystallise. r²SCAN relaxed the cells to zero pressure, though a cube keeps a shear stress of about 1 GPa, and aged them: it put a vacancy (neutral, and +2) or a proton at each O, or a hydride beside each metal atom, relaxed, undid that and relaxed again, and kept any form that was over 0.04 eV lower with no O–O or metal–metal bond. A wider search can still find lower ones. A sputtered or ALD film isn't made so, and its structure may differ.", "known_errors": "Against PySCF's r²SCAN with all electrons in 11 small molecules, the gradients at In, Ga and Zn were on average 10 to 12% too small with the usual potentials, and 2 to 4% with semicore ones, which free the next s and p shells. With either they were about 4% too small at O, and 3% too large at H. In four cells of amorphous InGaZnO₄, semicore potentials raised In's by 10%, Ga's by 9% and Zn's by 4%. No value here is corrected for that. In five defects' cells with the usual potentials, a cutoff of 600 eV or four k-points moved an element's in r²SCAN by under 1% on average. No larger cell was tried, and no second code has repeated a film.", "lab_check": "Against seven measured couplings of Zn, Ga and O in crystalline oxides and hydroxides, r²SCAN's median miss was 20%, which misses our bar of 15%, LAK's 20% and HSE06's 18%. r²SCAN's were 20 to 26% too small at three Ga, 43% at the one Zn, and up to 17% too large at three O. With semicore potentials, which we tried afterwards, its median miss was 18%. We found none at In or H, or in a film.", "series": "Quadrupole couplings: oxygen vacancies in amorphous In–Zn oxide (In:Zn = 5:1)", "cell": {"name": "cell 5, site 156", "atoms_with_no_defect": "In60 Zn12 O102", "side_Å": 13.24, "film's_density_g/cm³": 6.63}, "charge": "0", "metals_about_the_vacant_site_in_the_perfect_film": "In3", "atoms_within_4_Å_of_the_defect_or_described_below,_by_their_numbers_in_this_cell,_xyz_in_Å": "the vacant site: 0.00 0.00 0.00; In 25: -0.23 1.08 -1.37; In 55: -0.21 1.00 1.64; O 135: 0.16 -1.13 2.07; In 0: -0.56 -2.31 0.56; O 124: -2.43 0.36 -1.69; O 94: -0.76 -2.53 -1.51; Zn 63: 2.06 -1.08 1.97; O 116: 2.98 0.43 1.07; O 77: 2.16 1.91 -1.45; O 136: -2.14 0.76 2.33; O 167: -0.20 0.18 -3.33; O 78: 0.75 3.00 1.28; O 137: -2.71 -2.26 0.32; O 170: -0.23 3.06 -2.10; O 104: 1.08 1.09 3.44; In 36: -1.71 -1.28 -3.11; O 123: -2.33 2.98 0.30; In 33: 3.06 2.40 0.41; O 166: 3.26 -2.17 0.81", "about_this_form": ["In r²SCAN this form's highest filled level lies 0.3 to 0.7 eV under the conduction edge. "], "nuclei": [{"nucleus": "¹⁷O of atom 135", "is": "the most changed O within 4 Å", "neighbours_(and_how_many_O_each_metal_has)": "Zn at 1.90 Å (4 O), In at 2.05 Å (5 O), In at 2.21 Å (4 O), In at 2.38 Å (6 O)", "from_the_defect_Å": 2.36, "in_the_perfect_film": "Zn at 1.89 Å (4 O), In at 2.13 Å (6 O), In at 2.19 Å (6 O), In at 2.23 Å (5 O)", "moved_from_there_Å": 0.27, "in_the_perfect_film_in_r²SCAN": {"C_Q_MHz": -1.88, "η": 0.68}, "C_Q_MHz": {"r²SCAN": 1.4, "LAK": 1.36, "HSE06": 1.5}, "η": {"r²SCAN": 0.72, "LAK": 0.65, "HSE06": 0.79}}, {"nucleus": "¹¹⁵In of atom 25", "is": "a metal with a share of the trapped electrons", "neighbours": "O at 2.11, 2.16, 2.34 and 2.53 Å; nearest metal In at 3.01 Å", "from_the_defect_Å": 1.76, "in_the_perfect_film": "O at 2.03, 2.05, 2.12, 2.31 and 2.39 Å; nearest metal In at 3.22 Å", "moved_from_there_Å": 0.35, "s_electrons_gained_in_r²SCAN": 0.14, "in_the_perfect_film_in_r²SCAN": {"C_Q_MHz": -318, "η": 0.94}, "C_Q_MHz": {"r²SCAN": -295, "LAK": -309, "HSE06": -314}, "η": {"r²SCAN": 0.91, "LAK": 0.85, "HSE06": 0.89}}, {"nucleus": "¹¹⁵In of atom 55", "is": "a metal with a share of the trapped electrons", "neighbours": "O at 2.06, 2.21, 2.22 and 2.24 Å; nearest metal In at 3.01 Å", "from_the_defect_Å": 1.94, "in_the_perfect_film": "O at 2.04, 2.11, 2.16, 2.23 and 2.23 Å; nearest metal Zn at 3.05 Å", "moved_from_there_Å": 0.25, "s_electrons_gained_in_r²SCAN": 0.07, "in_the_perfect_film_in_r²SCAN": {"C_Q_MHz": 132, "η": 0.42}, "C_Q_MHz": {"r²SCAN": -138, "LAK": -136, "HSE06": -147}, "η": {"r²SCAN": 0.66, "LAK": 0.78, "HSE06": 0.69}}], "other_atoms_within_4_Å": {"columns": "the atom (and its neighbours), its distance from the defect in Å, C_Q in MHz in the perfect film in r²SCAN, the same here in r²SCAN, LAK and HSE06, and η here in r²SCAN", "rows": ["In 0 (5 O, was 6 O) 2.45 -176 -244 -242 -258 0.94", "O 124 (In4) 2.98 2.64 2.42 2.23 2.54 0.57", "O 94 (In4) 3.04 1.61 -2.16 -1.91 -2.33 0.73", "Zn 63 (4 O) 3.04 -23.2 -20.4 -20.7 -21.4 0.47", "O 116 (In3Zn) 3.20 -1.18 -1.10 0.99 -1.15 0.90", "O 77 (In4) 3.23 1.26 1.42 1.41 1.42 0.48", "O 136 (In3) 3.25 -4.67 -4.87 -4.49 -5.14 0.86", "O 167 (In3, was In4) 3.34 2.96 3.55 3.24 3.80 0.37", "O 78 (In4) 3.35 -2.74 -2.68 -2.54 -2.85 0.93", "O 137 (In4) 3.54 1.46 1.23 1.21 1.24 0.84", "O 170 (In3) 3.72 4.42 4.84 4.51 5.08 0.52", "O 104 (In3) 3.77 3.80 4.28 3.95 4.53 0.51", "In 36 (6 O) 3.77 127 121 119 128 0.92", "O 123 (In3) 3.80 2.93 2.85 2.56 3.11 0.82", "In 33 (6 O) 3.91 315 323 321 337 0.55", "O 166 (In3Zn) 3.99 1.58 1.45 1.34 1.54 0.79"]}, "run_times": ["r²SCAN ground state, with core levels and field gradients, in VASP, 2 runs (173 to 174 atoms): 475 to 602 s each on 16 vCPUs (AMD EPYC).", "LAK ground state, with core levels and field gradients, in VASP (173 atoms): 524 s on 16 vCPUs (AMD EPYC).", "HSE06 ground state, with core levels and field gradients, in VASP (173 atoms): 1,763 s on 16 vCPUs (Intel Xeon)."]}